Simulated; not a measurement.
{"formula": "TiOs", "space_group": "Pm-3m", "property": "relaxed structure and ground state", "method": {"name": "r²SCAN", "program": "ABINIT 10.8.3", "in_general": "The crystal is relaxed with density functional theory in ABINIT, a plane-wave PAW code, using r²SCAN, a meta-GGA functional, with spin. DFT starts from a learned potential's guess (PET-MAD or PET-OMat) where that lies near the starting structure, and from the starting structure too where the guess goes far. A few collinear magnetic orders are tried wherever a moment survives, and the relaxation keeps the starting symmetry unless such an order lowers it. All this is at 0 K, for perfectly ordered crystals, without zero-point energy, spin–orbit coupling, a Hubbard U or long-range dispersion forces. ABINIT's PAW files are the JTH set, which was made with PBE."}, "structure": {"cell": {"a": 3.085}, "sites": [["Ti", "1a", 0, 0, 0], ["Os", "1b", 0.5, 0.5, 0.5]], "relaxed_in": "r²SCAN", "starting_structure": "a measured one from the Crystallography Open Database", "before_relaxation": {"space_group": "Pm-3m", "cell": {"a": 3.08}, "sites": [["Ti", "1a", 0, 0, 0], ["Os", "1b", 0.5, 0.5, 0.5]]}}, "values": {"volume_Å3_per_atom": 14.67, "density_g_per_cm3": 13.47, "formation_energy_eV_per_atom": -0.82, "band_gap_eV": 0.0, "magnetic_order": "none"}, "measured": ["Measured at an unlisted temperature: a = 3.080 Å (Russian Metallurgy, page 147, 1971; COD 1537945). The relaxed volume is 0.5% larger."], "notes_on_the_results": {"notes": ["Relaxed TiOs: space group Pm-3m, 2 atoms in the primitive cell, 14.67 Å³ per atom, 13.47 g/cm³", "Neighbours: Ti has 8 Os at 2.67 Å and 6 Ti at 3.08 Å. Os has 8 Ti at 2.67 Å and 6 Os at 3.08 Å.", "Formation energy: −0.820 eV per atom, from ω-Ti (space group P6/mmm, lower in r²SCAN than its usual form) and hcp Os (space group P6_3/mmc).", "Magnetism: no moments. No lower state came from starting with parallel spins.", "Band gap (r²SCAN): none, so it is a metal. Its electrons could fill whole bands, but these overlap the next by at least 1.29 eV. The density of states at the Fermi level, averaged over about 0.1 eV, is 0.16 per eV per atom."]}, "run_times": {"this_calculation": ["ABINIT, r²SCAN single point, 3 runs (2 atoms, light settings): from 25 s (1,372 k-points) to 47 s (1,372 k-points, spin-polarised) on 16 vCPUs (AMD EPYC), summing to 1.9 min.", "The learned potential PET-OMat, finite-difference Hessian to precondition DFT's relaxation, 2 runs (2 atoms): 8 to 9 s each on 4 vCPUs.", "ABINIT, r²SCAN relaxation, 2 runs (2 atoms, 2 steps): 54 s (3,456 k-points) and 70 s (1,458 k-points) on 16 vCPUs (AMD EPYC).", "ABINIT, r²SCAN single point with band energies (2 atoms, 1,458 k-points, bands at 140 k-points): 38 s on 16 vCPUs (AMD EPYC).", "Together these used 75 vCPU-minutes."]}}